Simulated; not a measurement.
{"material": "amorphous SiO₂/largely crystalline HfO₂ with an oxide layer of 50% Tb and 50% Zr", "family": "dipole layers between amorphous silica and largely crystalline hafnia", "design": {"dopant": "Zr", "codopant": "Tb", "share": 50}, "added_cations_1e14_per_cm2": {"Tb": 3.63, "Zr": 3.63}, "method": "Learned potentials made this structure. NEP89 quenched the two films, and PET-MAD relaxed them, and then, with every mass set to 25 u, melted the middle of the stack at 5000 K, held it at 3200 K for 4.5 ps, cooled it to 1400 K in 9 ps and then to 100 K, and relaxed it. r²SCAN in our DFT code at 500 eV (PAW, Γ point, dipole correction) then relaxed it for up to 12 steps, towards 0.12 eV/Å. Atoms tagged 0 stayed where the potentials put them, and those tagged 2 moved as one body. The undoped stacks' and crystalline oxides' values were calculated beforehand in our DFT code, with the same PAW files. A threshold shift is the vacuum step of a blank, which is the same stack with a layer of HfO₂, less this stack's. The learned potential is poor for open 4f shells, so it melted Y in place of Tb, and only the DFT relaxation tells the two apart. There Tb is trivalent, with its 4f electrons held in the core, so their levels are left out of the gap.", "check_against_measurements": "This method missed its check: for six elements, differences between mean shifts were 0.32 V off, where 0.25 was allowed and predicting no change gives 0.44. That supports a large change's direction, and not its size. The other quantities are unchecked. No measured shift was compared for Tb. No measured shift was compared for Zr.", "limits": "There is no silicon channel, gate metal or fixed charge, and the layer was put at the interface by hand. The potentials have no explicit long-range electrostatics. PET-MAD's energies favour large dipoles more than r²SCAN's do, so it probably exaggerates differences between layers. The slab's free faces can set its gap. The melt's height is fixed by an assumed volume for each oxide, which the added thickness mostly repeats.", "note": "This is one small glass. Its step scatters from glass to glass by 0.6 to 1.2 V, depending on the layer, so only the mean of many is a prediction. A state's shares are as our DFT code divides it among the atoms, and another division would give other shares.", "caution": "Some of these results are doubtful; see the notes after them.", "zero_of_the_shifts": "The blank only adds HfO₂ to HfO₂, which should shift nothing, yet its vacuum step lies 0.26 ± 0.05 V from that of the stack with no layer, for an unknown cause. So the zero of these shifts is unsure by about that much, and those from the blank were mostly more negative than the measured ones.", "threshold_shift_of_all_cells_V": {"mean": -0.348, "standard_error": 0.06, "cells": 125, "mean_from_the_stack_with_no_layer": -0.085}, "r2SCAN": {"vacuum_step_hafnia_less_silica_eV": -0.306, "slab_gap_eV": 4.381, "highest_filled_state_shares": {"Si": 0.01, "O": 0.95, "Hf": 0.02, "Tb": 0.01, "Zr": 0.01}, "lowest_empty_state_shares": {"Si": 0.17, "O": 0.61, "Hf": 0.12, "Tb": 0.06, "Zr": 0.04}, "threshold_shift_V": -1.669, "largest_force_left_eV_per_angstrom": 0.227, "dopants": {"Tb": {"effective_coordination_number": 5.38, "oxygen_bond_angstrom": 2.273, "share_of_its_oxygens_on_Si": 0.53, "share_of_its_oxygens_on_Hf": 0.47}, "Zr": {"effective_coordination_number": 4.72, "oxygen_bond_angstrom": 2.061, "share_of_its_oxygens_on_Si": 0.29, "share_of_its_oxygens_on_Hf": 0.71}}, "Si_O_Si_bridges": 42, "oxygens_on_one_Si": 12, "O_O_bonds": 0}, "structure_from_the_learned_potentials": {"cell_angstrom": [10.5, 10.5, 29.0], "elements": "Si Si O O O Si O Si Si O O Si O O Si O O O O O O Si O O Si Si Si Si O O O Si O O O O Si O Si O O O O O Si O O O Si O O Si O Si O O Si O O O Si O Si O O O O O Si O Si O O O O Hf O Hf O Hf O O Hf O Hf Hf O O Hf O O O Hf O Hf O Hf O O O Hf O Hf O Hf Hf O Hf O O O O O O O O O O O O Hf O O O O Hf Hf O O Hf O O O Hf Hf Hf O Hf O O Hf O O O Tb O O O Zr Tb Zr O O O Tb O O Zr O O Zr O O O O Tb", "tags": "0110110001000111101101101011110110011101111111001001001110100000110001002121111122221222211212122111112211122121112121212212121212222122211122111111111111111111111111", "positions_angstrom": [[5.265, 9.789, 6.177], [7.549, 5.75, 9.204], [0.679, 3.353, 13.758], [4.364, 3.748, 6.582], [8.616, 5.267, 10.32], [1.319, 4.548, 12.877], [2.082, 4.79, 7.233], [4.171, 7.804, 8.19], [0.012, 1.104, 6.904], [4.206, 9.858, 11.621], [4.382, 6.175, 7.91], [0.307, 8.926, 5.912], [2.952, 1.602, 7.387], [8.307, 1.435, 12.508], [8.631, 9.465, 10.789], [5.757, 1.57, 15.509], [7.106, 7.12, 15.119], [5.263, 8.869, 7.555], [9.644, 2.82, 10.658], [7.157, 8.93, 11.181], [6.665, 4.502, 8.703], [3.844, 8.315, 11.298], [1.806, 2.941, 9.115], [0.81, 10.486, 6.016], [8.782, 0.157, 13.432], [8.231, 9.89, 6.149], [2.126, 10.192, 14.24], [6.599, 7.426, 11.455], [2.695, 4.12, 12.134], [2.061, 0.358, 12.729], [0.596, 0.721, 8.402], [7.94, 6.257, 14.082], [9.45, 9.563, 12.244], [3.448, 6.298, 5.541], [4.139, 8.991, 5.251], [7.464, 6.644, 12.533], [3.174, 0.59, 11.558], [7.038, 2.565, 10.502], [2.056, 1.378, 8.72], [5.1, 7.577, 12.112], [9.326, 8.372, 9.773], [9.716, 0.752, 14.614], [6.547, 6.73, 10.008], [9.493, 6.749, 14.105], [9.956, 4.367, 10.307], [4.036, 1.898, 11.838], [1.498, 8.148, 5.121], [10.365, 4.466, 8.709], [8.392, 1.839, 10.95], [6.758, 9.815, 5.491], [2.825, 8.132, 7.332], [5.954, 3.364, 9.623], [8.307, 6.558, 8.002], [2.994, 7.885, 5.724], [4.079, 8.042, 9.739], [2.612, 0.612, 10.022], [4.158, 3.496, 12.008], [8.932, 0.849, 6.541], [8.581, 0.436, 10.134], [9.318, 9.075, 5.223], [3.603, 5.219, 6.802], [0.397, 2.699, 6.794], [4.455, 2.186, 7.189], [5.073, 0.924, 6.352], [4.896, 4.033, 10.65], [0.374, 5.01, 11.514], [5.297, 2.321, 8.588], [10.45, 8.149, 7.331], [1.056, 3.74, 7.902], [2.388, 7.915, 11.714], [9.045, 8.014, 8.16], [8.076, 9.159, 7.582], [2.061, 5.689, 23.819], [3.602, 9.882, 18.037], [9.057, 5.688, 23.816], [9.035, 8.6, 18.62], [4.029, 7.209, 18.054], [3.844, 5.97, 19.796], [7.356, 4.556, 18.265], [7.298, 0.844, 19.773], [9.05, 2.879, 23.875], [2.056, 0.438, 23.825], [0.308, 1.73, 23.453], [0.312, 0.476, 21.869], [9.022, 3.294, 18.274], [9.063, 9.568, 22.355], [9.062, 0.44, 23.827], [0.307, 3.203, 22.067], [3.809, 6.978, 23.451], [7.356, 9.961, 18.353], [9.047, 9.037, 16.604], [5.558, 8.128, 23.878], [7.33, 5.96, 19.765], [5.554, 0.438, 23.811], [2.032, 8.414, 18.387], [7.317, 0.471, 21.869], [2.06, 4.316, 22.348], [9.039, 4.57, 20.21], [2.016, 4.567, 20.195], [9.116, 1.856, 19.726], [5.58, 3.386, 18.377], [5.526, 4.558, 20.126], [9.054, 4.314, 22.349], [7.295, 5.725, 21.869], [0.21, 5.914, 19.766], [3.782, 0.692, 19.704], [5.021, 3.765, 13.334], [5.552, 4.318, 22.352], [2.061, 2.88, 23.876], [9.031, 7.102, 20.1], [2.059, 8.13, 23.877], [0.446, 9.732, 18.319], [2.146, 9.815, 20.202], [5.474, 9.819, 20.118], [7.313, 8.449, 22.066], [3.927, 1.951, 17.836], [5.554, 5.686, 23.83], [9.108, 9.894, 20.231], [3.797, 0.469, 21.864], [0.227, 4.523, 18.294], [5.56, 9.56, 22.348], [5.551, 2.878, 23.876], [2.122, 1.87, 19.849], [3.81, 8.445, 22.058], [5.278, 4.224, 16.412], [3.804, 1.729, 23.445], [1.965, 3.377, 18.399], [3.806, 3.193, 22.05], [7.713, 4.667, 14.307], [7.308, 6.978, 23.453], [0.312, 8.449, 22.056], [0.313, 5.726, 21.864], [7.301, 3.198, 22.057], [0.401, 0.692, 19.674], [0.312, 6.982, 23.447], [2.06, 9.566, 22.35], [3.813, 5.722, 21.867], [4.186, 0.514, 16.279], [3.693, 4.628, 18.266], [0.066, 7.261, 18.128], [7.304, 1.732, 23.447], [9.064, 8.128, 23.879], [2.027, 7.34, 16.586], [9.162, 2.879, 16.277], [10.47, 7.668, 15.836], [5.558, 7.098, 20.052], [7.311, 7.414, 18.263], [4.323, 6.57, 15.027], [3.314, 5.762, 16.356], [5.496, 8.318, 14.529], [0.473, 2.436, 15.534], [5.501, 1.883, 19.893], [1.074, 8.95, 14.29], [1.967, 3.853, 16.328], [0.538, 7.501, 12.591], [5.628, 9.537, 16.452], [2.028, 0.863, 15.426], [5.638, 8.526, 18.483], [2.053, 7.068, 19.841], [3.674, 9.777, 14.629], [6.178, 3.52, 14.875], [1.493, 5.908, 13.701], [7.5, 9.968, 14.134], [0.496, 1.98, 17.88], [7.196, 2.044, 17.995], [7.723, 0.255, 16.232]]}, "structure_after_r2SCAN": {"cell_angstrom": [10.5, 10.5, 29.0], "elements": "Si Si O O O Si O Si Si O O Si O O Si O O O O O O Si O O Si Si Si Si O O O Si O O O O Si O Si O O O O O Si O O O Si O O Si O Si O O Si O O O Si O Si O O O O O Si O Si O O O O Hf O Hf O Hf O O Hf O Hf Hf O O Hf O O O Hf O Hf O Hf O O O Hf O Hf O Hf Hf O Hf O O O O O O O O O O O O Hf O O O O Hf Hf O O Hf O O O Hf Hf Hf O Hf O O Hf O O O Tb O O O Zr Tb Zr O O O Tb O O Zr O O Zr O O O O Tb", "tags": "0110110001000111101101101011110110011101111111001001001110100000110001002121111122221222211212122111112211122121112121212212121212222122211122111111111111111111111111", "positions_angstrom": [[5.265, 9.789, 6.177], [7.528, 5.76, 9.186], [0.338, 3.27, 13.556], [4.364, 3.748, 6.582], [8.597, 5.297, 10.301], [1.21, 4.382, 12.815], [2.082, 4.79, 7.233], [4.171, 7.804, 8.19], [0.012, 1.104, 6.904], [4.098, 9.774, 11.696], [4.382, 6.175, 7.91], [0.307, 8.926, 5.912], [2.952, 1.602, 7.387], [8.212, 1.488, 12.455], [8.532, 9.514, 10.704], [5.39, 1.719, 15.265], [7.034, 7.218, 14.864], [5.263, 8.869, 7.555], [9.603, 2.846, 10.63], [7.015, 9.017, 10.96], [6.665, 4.502, 8.703], [3.807, 8.237, 11.297], [1.798, 2.935, 9.115], [0.81, 10.486, 6.016], [8.544, 0.154, 13.337], [8.231, 9.89, 6.149], [1.883, 10.277, 14.017], [6.578, 7.499, 11.338], [2.518, 3.826, 12.045], [1.902, 0.453, 12.514], [0.596, 0.721, 8.402], [7.885, 6.308, 13.888], [9.236, 9.57, 12.2], [3.448, 6.298, 5.541], [4.139, 8.991, 5.251], [7.618, 6.812, 12.32], [3.17, 0.576, 11.504], [6.984, 2.634, 10.513], [2.056, 1.378, 8.72], [5.109, 7.536, 12.057], [9.297, 8.4, 9.759], [9.5, 0.644, 14.538], [6.49, 6.743, 9.923], [9.474, 6.674, 14.053], [9.919, 4.385, 10.286], [4.122, 1.823, 11.81], [1.498, 8.148, 5.121], [10.365, 4.466, 8.709], [8.337, 1.883, 10.91], [6.758, 9.815, 5.491], [2.825, 8.132, 7.332], [5.905, 3.393, 9.61], [8.307, 6.558, 8.002], [2.994, 7.885, 5.724], [4.04, 8.079, 9.725], [2.704, 0.584, 9.945], [4.067, 3.438, 11.92], [8.932, 0.849, 6.541], [8.539, 0.496, 10.068], [9.318, 9.075, 5.223], [3.603, 5.219, 6.802], [0.397, 2.699, 6.794], [4.455, 2.186, 7.189], [5.073, 0.924, 6.352], [4.751, 4.022, 10.551], [0.343, 5.044, 11.487], [5.297, 2.321, 8.588], [10.45, 8.149, 7.331], [1.056, 3.74, 7.902], [2.385, 7.72, 11.692], [9.045, 8.014, 8.16], [8.076, 9.159, 7.582], [1.584, 5.891, 23.519], [3.155, 10.168, 17.767], [8.58, 5.891, 23.515], [8.538, 8.787, 18.395], [3.48, 7.636, 17.976], [3.348, 6.209, 19.482], [6.897, 4.78, 17.942], [6.786, 1.108, 19.531], [8.573, 3.081, 23.575], [1.579, 0.64, 23.525], [-0.169, 1.932, 23.153], [-0.165, 0.679, 21.569], [8.526, 3.496, 17.99], [8.586, 9.77, 22.055], [8.585, 0.642, 23.526], [-0.17, 3.405, 21.766], [3.332, 7.18, 23.151], [6.898, 10.204, 18.176], [8.477, 9.258, 16.428], [5.081, 8.33, 23.578], [6.844, 6.162, 19.465], [5.077, 0.64, 23.511], [1.598, 8.601, 18.16], [6.84, 0.673, 21.569], [1.583, 4.518, 22.048], [8.559, 4.742, 19.896], [1.566, 4.764, 19.868], [8.646, 2.047, 19.394], [5.074, 3.622, 18.068], [5.001, 4.778, 19.783], [8.577, 4.516, 22.049], [6.818, 5.927, 21.569], [-0.266, 6.094, 19.458], [3.305, 0.938, 19.436], [4.887, 3.915, 13.194], [5.075, 4.52, 22.052], [1.584, 3.083, 23.576], [8.551, 7.272, 19.832], [1.582, 8.333, 23.577], [0.004, 9.944, 17.946], [1.663, 10.01, 19.89], [4.987, 10.067, 19.876], [6.836, 8.651, 21.766], [3.466, 2.222, 17.56], [5.077, 5.888, 23.53], [8.709, 10.092, 19.953], [3.32, 0.671, 21.564], [-0.257, 4.7, 17.963], [5.082, 9.762, 22.048], [5.074, 3.081, 23.576], [1.629, 2.076, 19.544], [3.333, 8.647, 21.758], [4.898, 4.356, 16.1], [3.327, 1.931, 23.145], [1.521, 3.575, 18.09], [3.329, 3.395, 21.75], [7.562, 4.744, 14.034], [6.831, 7.18, 23.153], [-0.165, 8.651, 21.756], [-0.164, 5.928, 21.564], [6.824, 3.401, 21.756], [-0.069, 0.857, 19.357], [-0.165, 7.184, 23.147], [1.583, 9.769, 22.05], [3.336, 5.924, 21.567], [3.796, 0.697, 16.049], [3.143, 4.971, 17.826], [-0.396, 7.484, 17.873], [6.827, 1.934, 23.147], [8.587, 8.33, 23.578], [1.571, 7.41, 16.319], [8.554, 2.812, 15.985], [10.02, 8.07, 15.646], [5.111, 7.296, 19.809], [6.824, 7.632, 18.001], [4.035, 6.83, 14.908], [2.703, 5.855, 15.777], [5.354, 8.49, 14.429], [0.038, 2.414, 15.38], [4.995, 2.128, 19.64], [0.874, 9.006, 14.017], [1.469, 3.835, 16.016], [0.496, 7.348, 12.527], [5.26, 9.745, 16.28], [1.698, 0.938, 15.194], [5.162, 8.765, 18.288], [1.524, 7.267, 19.614], [3.413, 9.894, 14.44], [6.032, 3.634, 14.757], [1.571, 5.692, 13.709], [7.182, 10.075, 13.961], [0.032, 2.151, 17.566], [6.666, 2.288, 17.758], [7.311, 0.572, 16.082]]}, "notes_on_the_results": {"known_limit": "Where our DFT code holds a lanthanide's 4f shell in the core, it uses pslibrary's PAW files with an added f projector. That projector was set by agreement with VASP, so a repeat in VASP isn't wholly independent. "}, "run_times": ["melt and quench of 2 cells with the learned potential PET-MAD, 64 runs (166 atoms): 2,493 to 5,575 s each on 4 vCPUs (AMD EPYC, Intel Xeon).", "r²SCAN relaxation in our DFT code, 127 runs (166 atoms): 112 to 939 s each on 16 vCPUs (AMD EPYC, Intel Xeon).", "HSE06 single point in our DFT code, 4 runs (166 atoms): 434 to 899 s each on 16 vCPUs (AMD EPYC, Intel Xeon)."]}